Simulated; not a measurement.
{"formula": "Cu2AlS3", "space_group": "Imm2", "property": "surface energy and work function", "of": {"face": "(0 1 0)", "termination": "CuS, with AlS at 1.88 Å beneath it as cut"}, "method": {"name": "r²SCAN on a slab", "program": "dft", "known_error": "In our r²SCAN tests, work functions were 0.2 eV too low on average and up to 0.7 (37 faces of 16 crystals), and five elements' mean surface energies within 21% of measurement; compounds' are untested."}, "notes": ["The surface stress is rough: in our test on one face of a metal, it went from 0.8 to 1.9 N/m with the mesh and the thickness.", "The cut breaks 10.3 Cu–S (2.27 Å) bonds per nm², for the two new faces together.", "The slab is bare and stoichiometric. A learned potential (PET-OMat) chose its cut and starting positions, from which r²SCAN relaxed it. A reconstruction may have been missed, and no other thickness was tried."], "values": {"surface_energy_J_per_m2": 0.43, "work_function_eV": 5.84, "tensile_surface_stress_averaged_over_directions_N_per_m": 0.2, "outer_atoms_move_out_from_slab_middle_A": {"S": 0.11, "Cu": -0.5}}, "structure": {"cell": {"a": 3.652, "b": 11.151, "c": 5.334}, "sites": [["Cu", "4d", 0, 0.3305, 0], ["Al", "2a", 0, 0, 0.016], ["S", "2b", 0, 0.5, 0.2587], ["S", "4d", 0, 0.1669, 0.2526]], "relaxed_in": "r²SCAN", "starting_structure": "a calculated one from the Alexandria database", "slab": {"atoms": 18, "thickness_A": 16.7, "surface_cell": {"a": 3.65, "b": 5.33, "gamma": 90.0}}}, "ground_state": {"method": "r²SCAN", "program": "dft", "energy_above_hull_meV_per_atom": 4, "magnetic_order": "none"}, "run_times": {"this_property": ["The learned potential PET-OMat, first guess at the structure, which DFT may not use (6 atoms): 10 s on 4 vCPUs (AMD EPYC).", "The learned potential PET-OMat, screening and relaxations of candidate slabs, 3 runs (at most 112 atoms): from 33 s (1 face) to 3.1 min (14 faces) on 16 vCPUs (AMD EPYC), summing to 4.7 min.", "r²SCAN relaxation in a fixed cell, 5 runs (cell with vacuum): from 29 s (18 atoms, 70 k-points, 4 steps) to 4.6 min (60 atoms, 20 k-points, 5 steps) on 16 vCPUs (Intel Xeon), summing to 9.3 min.", "r²SCAN single point, 9 runs: from 28 s (6 atoms, 1,980 k-points) to 3.6 min (60 atoms, 48 k-points, cell with vacuum) on 16 vCPUs, summing to 12 min.", "Together these used 7.0 vCPU-hours.", "These runs were for 5 cuts of its faces together."]}}